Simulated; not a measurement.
{"formula": "BaAuAlSn2", "space_group": "I4mm", "property": "Mössbauer parameters", "of": {"nucleus": "197Au"}, "method": {"name": "r²SCAN", "program": "dft", "known_error": "Those of linear gold(I) were 11 to 38% too small, and those of square-planar gold(III) up to 1.9 mm/s off, most of all where the measured one is near zero."}, "notes": ["Spin–orbit coupling is left out, which can move the gradients at and beside Au and Sn. In our tests it moved some heavy elements' by next to nothing, and Bi's in Bi₂Se₃ by over half.", "The line was fitted to shifts from −1.47 to +2.45 mm/s, so one outside that range may be further off."], "values": {"sites": {"Au": {"isomer_shift_mm_per_s": null, "quadrupole_splitting_mm_per_s": -1.09, "Vzz_1e21_V_per_m2": -10.2, "asymmetry": 0, "Vzz_axis": "along c (towards a neighbouring Al)"}}}, "structure": {"cell": {"a": 4.838, "c": 11.248}, "sites": [["Ba", "2a", 0, 0, 0], ["Au", "2a", 0, 0, 0.3876], ["Al", "2a", 0, 0, 0.6099], ["Sn", "4b", 0, 0.5, 0.2508]], "relaxed_in": "r²SCAN", "starting_structure": "a calculated one from the Open Quantum Materials Database"}, "ground_state": {"method": "r²SCAN", "program": "dft", "energy_above_hull_meV_per_atom": 51, "magnetic_order": "none"}, "notes_on_the_results": {"notes": ["The parameters are for atoms at rest. Velocities are for the γ ray of 77.3 keV. The splitting has the sign of eQVzz, for the ground level's tabulated quadrupole moment Q of +547 mb (Stone, IAEA, INDC(NDS)-0833, 2021).", "At Au the isomer shift comes out as +3.57 mm/s.", "At Au, a coarser mesh of k-points changes the quadrupole splitting by 0.08 mm/s.", "By Löwdin's projections in the DFT code, Au's d orbitals hold 9.61 electrons, and dxy + dx²−y² − (dxz + dyz)/2 − dz² is +0.01, with z along the axis of Vzz. These counts move charge from anions to cations, so they compare only between sites with like neighbours, and to about 0.03 electron. A positive imbalance makes Vzz more positive, but uneven p orbitals, which aren't counted, often outweigh it.", "The isomer shift is against a source in Pt, from the density at the nucleus by a straight line that is fitted to the measured shifts of 12 sites. It misses those by nearly a fifth of their range, so the shift isn't given as a value."]}, "run_times": {"this_property": ["r²SCAN single point with electric field gradients (5 atoms, 3,200 k-points): 57 s on 4 vCPUs (Intel Xeon).", "r²SCAN single point with electric field gradients on a coarser k-mesh as a check (5 atoms, 1,600 k-points): 34 s on 4 vCPUs (Intel Xeon).", "r²SCAN single point (5 atoms, 600 k-points): 15 s on 4 vCPUs (AMD EPYC).", "Together these used 7.1 vCPU-minutes."]}}